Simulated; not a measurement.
{"formula": "Sr10Fe10O29", "space_group": "Pmmm", "property": "magnetic ground state among collinear orders", "method": {"name": "r²SCAN+U (U = 2.5 eV on Fe)", "program": "dft", "known_error": "On oxides and halides with a U in our tests, it told rightly whether a magnet has a net moment or is an antiferromagnet in 158 of 184, missed measured ordered moments by 0.3 μB on average, and gave an order to 10 of 11 that really have none. Its competing phases and elements may have used any of our builds. Put on one zero, their energies agreed within 0.13 meV per atom in nine of ten, but about one magnetic run in fifty ended in another state."}, "notes": ["The moments are spins alone, and a site's is that within a sphere whose radius is about 0.4 of its atom's shortest bond.", "A label such as Fe1 counts that element's sites, in the structure's order.", "The polarisation is averaged over about 0.1 eV.", "Moments that are too large can reverse the polarisation's sign, as they do in iron."], "caution": "Some of these results are doubtful; see the notes after them.", "values": {"magnetic_order": "ferrimagnetic", "kind_of_order_is_decided_in_this_method": false, "net_moment_μB_per_formula_unit": 6.83, "magnetisation_T": 0.14, "site_moments_μB": {"Fe1": 3.54, "Fe2": 3.47, "Fe3": -3.64, "Fe4": 3.42, "Fe5": -3.51, "Fe6": 3.57, "O2": 0.07, "O3": 0.06, "O4": 0.06, "O5": -0.1, "O6": 0.06, "O7": -0.09, "O8": 0.07, "O9": -0.04, "O11": -0.12, "O12": 0.04, "O13": 0.06, "O14": -0.1}, "spin_polarisation_at_fermi_level_percent": 56, "list_of_orders": [{"order": "parallel spins", "energy_meV_per_magnetic_atom": 0}, {"order": "the ground state's order (spins opposed in all of the Fe5–Fe6 pairs at 3.81 Å, none of the Fe2–Fe6 pairs at 3.84 Å, none of the Fe3–Fe3 pairs at 3.87 Å, none of the Fe1–Fe2 pairs at 3.87 Å and all of the Fe3–Fe4 pairs at 3.88 Å)", "energy_meV_per_magnetic_atom": 4.0}, {"order": "spins opposed in none of the Fe5–Fe6 pairs at 3.81 Å, none of the Fe2–Fe6 pairs at 3.84 Å, all of the Fe3–Fe3 pairs at 3.87 Å, none of the Fe1–Fe2 pairs at 3.87 Å and none of the Fe3–Fe4 pairs at 3.88 Å", "energy_meV_per_magnetic_atom": 4.4}, {"order": "spins opposed in all of the Fe5–Fe6 pairs at 3.81 Å, all of the Fe2–Fe6 pairs at 3.84 Å, all of the Fe3–Fe3 pairs at 3.87 Å, all of the Fe1–Fe2 pairs at 3.87 Å and all of the Fe3–Fe4 pairs at 3.88 Å", "energy_meV_per_magnetic_atom": 284}]}, "structure": {"cell": {"a": 3.846, "b": 7.735, "c": 19.331}, "sites": [["Sr", "2m", 0, 0.2348, 0], ["Sr", "4u", 0, 0.246, 0.202], ["Sr", "4u", 0, 0.2502, 0.4006], ["Fe", "1d", 0.5, 0, 0.5], ["Fe", "1h", 0.5, 0.5, 0.5], ["Fe", "2s", 0.5, 0, 0.1005], ["Fe", "2s", 0.5, 0, 0.3003], ["Fe", "2t", 0.5, 0.5, 0.1045], ["Fe", "2t", 0.5, 0.5, 0.3009], ["O", "1b", 0.5, 0, 0], ["O", "1c", 0, 0, 0.5], ["O", "1g", 0, 0.5, 0.5], ["O", "2p", 0.5, 0.2491, 0.5], ["O", "2q", 0, 0, 0.1005], ["O", "2q", 0, 0, 0.2997], ["O", "2r", 0, 0.5, 0.0843], ["O", "2r", 0, 0.5, 0.3008], ["O", "2s", 0.5, 0, 0.1999], ["O", "2s", 0.5, 0, 0.3991], ["O", "2t", 0.5, 0.5, 0.2009], ["O", "2t", 0.5, 0.5, 0.4013], ["O", "4v", 0.5, 0.2473, 0.3002], ["O", "4v", 0.5, 0.2589, 0.094]], "relaxed_in": "r²SCAN+U (U = 2.5 eV on Fe)", "starting_structure": "a calculated one from the Materials Project"}, "ground_state": {"method": "r²SCAN+U", "program": "dft", "energy_above_hull_meV_per_atom": 7}, "notes_on_the_results": {"notes": ["By their coarse meshes of k-points, the list's energies can be several meV off.", "The magnetic order is undecided, since the lowest states are too close to rank with confidence. One of them has a net moment of 42.0 μB per formula unit, and the values are for another. Spins are opposed in all of the Fe5–Fe6 pairs at 3.80 Å and in none of the Fe1–Fe1 pairs at 3.85 Å. The pairs that O bridges at over 140° are Fe–O–Fe at 3.80 Å (180°), all opposed; Fe–O–Fe at 3.86 Å (157 to 180°), 8% opposed; and Fe–O–Fe at 3.89 Å (180°), all parallel.", "This is the lowest state found from 66 collinear starts. The list's distances and energies, per Fe, are from rougher runs with fewer k-points, on the structure relaxed from parallel spins. With the two compared states relaxed and with the full k-points, this state lies 1.6 meV per Fe below parallel spins. The list leaves out further states, from +8.3 up.", "The electrons with a U may settle in several states, and this is the lowest that a search found in this cell.", "The crystal comes out as a metal with its U, which suits insulators: a U favours moments, and an order of charges or orbitals that would open a gap can be missed."]}}